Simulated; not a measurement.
{"formula": "Ni3Ir", "space_group": "Pmmn", "property": "electric field gradients and quadrupole couplings", "method": {"name": "r²SCAN", "program": "our DFT code", "known_error": "These runs use our DFT code's usual PAW data, as the ground state did."}, "notes": ["The gradients are for atoms at rest. Vzz is the tensor's principal value of largest size. A coupling is the size of eQVzz/h, for the isotope's tabulated quadrupole moment Q (Stone, IAEA, INDC(NDS)-0833, 2021). A site's number counts its element's sites in the structure's order.", "Spin–orbit coupling is left out, which can move the gradients at and beside Ir. In our tests it moved some heavy elements' by next to nothing, and Bi's in Bi₂Se₃ by over half.", "The gradients are those of the magnetic state, whose order, uneven filling of the orbitals or slight distortion can give a site a gradient or an asymmetry that the structure's symmetry forbids. Where it makes a site's atoms differ, the largest is given. An NQR line leaves out the hyperfine field of that order, which would split it.", "The remaining notes are on the crystal's structure and ground state.", "The magnetic orders were compared without spin–orbit coupling, which is strong on Ir, and can change which is lowest.", "r²SCAN can give a metal moments that are too large, or that the real one lacks, and can choose the wrong order."], "caution": "Some of these results are doubtful; see the notes after them.", "values": {"sites": {"Ni1": {"Vzz_1e21_V_per_m2": -1.45, "asymmetry": 0.02, "isotope": "61Ni", "quadrupole_coupling_size_MHz": 5.67, "highest_NQR_line_MHz": 2.84}, "Ni2": {"Vzz_1e21_V_per_m2": -0.73, "asymmetry": 0.34, "isotope": "61Ni", "quadrupole_coupling_size_MHz": 2.87, "highest_NQR_line_MHz": 1.46}, "Ir": {"Vzz_1e21_V_per_m2": -1.22, "asymmetry": 0.63, "Vzz_axis": "along b (towards a neighbouring Ni)", "isotope": "191Ir", "quadrupole_coupling_size_MHz": 24.1, "highest_NQR_line_MHz": 12.8}}}, "structure": {"origin_choice": 2, "cell": {"a": 4.143, "b": 5.095, "c": 4.405}, "sites": [["Ni", "2a", 0.25, 0.25, 0.1669], ["Ni", "4e", 0.25, 0.001, 0.6625], ["Ir", "2b", 0.25, 0.75, 0.1664]], "relaxed_in": "r²SCAN", "starting_structure": "a calculated one from the Alexandria database"}, "ground_state": {"method": "r²SCAN", "program": "our DFT code", "energy_above_hull_meV_per_atom": 36, "magnetic_order": "ferromagnetic"}, "notes_on_the_results": {"notes": ["At Ir, a coarser mesh of k-points changes the gradient by 7%.", "By Löwdin's projections in our DFT code, Ir's d orbitals hold 8.09 electrons, and dxy + dx²−y² − (dxz + dyz)/2 − dz² is −0.03, with z along the axis of Vzz. These counts move charge from anions to cations, so they compare only between sites with like neighbours, and to about 0.03 electron. A positive imbalance makes Vzz more positive, but uneven p orbitals, which aren't counted, often outweigh it.", "The gradient at Ir is less sure than the known error says.", "The gradient at Ni1 and Ni2 is less sure than the known error says. In our repeats of gradients over 0.3 × 10²¹ V/m² that passed our other checks, our DFT code's and VASP's sizes differed by over a quarter at 17 of 48 sites of Ni, against 4% of the sites of most other elements.", "At Ni1 and Ni2, a coarser mesh of k-points may change the gradient by up to a quarter, or by 0.04 × 10²¹ V/m² where it is small.", "The remaining notes are on the crystal's structure and ground state.", "Another structure of this formula, one from Alexandria in space group Pnma, lies 21 meV per atom below the crystal."]}, "run_times": {"this_property": ["Our DFT code, r²SCAN single point with electric field gradients (8 atoms, 4,004 k-points, spin-polarised): 2.4 min on 16 vCPUs (Intel Xeon).", "Our DFT code, r²SCAN single point with electric field gradients on a coarser k-mesh as a check (8 atoms, 1,980 k-points, spin-polarised): 93 s on 16 vCPUs (Intel Xeon).", "Our DFT code, r²SCAN single point (8 atoms, 896 k-points, spin-polarised): 32 s on 16 vCPUs (AMD EPYC).", "Together these used 72 vCPU-minutes."]}}